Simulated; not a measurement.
{"formula": "Ra3SrSn2O6", "space_group": "P-3m1", "property": "spin–orbit splittings at the band edges", "method": {"name": "r²SCAN with spin–orbit coupling", "program": "dft", "known_error": "In our tests on 11 semiconductors with no atom heavier than tellurium, r²SCAN's split-off energies were typically 5% under the measured ones (in Carrier and Wei, arXiv:cond-mat/0403409), while its gaps are usually too narrow, and its spin splittings have had only one test against measurement (Sakano et al., arXiv:1205.3005)."}, "notes": ["The bands, and so the gap, were made self-consistent with spin–orbit coupling, with no atom moved.", "The crystal has an inversion, which with time reversal keeps every level twofold, so no band's spins are split.", "The remaining notes are on the crystal's structure and ground state.", "Nearly all the compounds of Ra from which the hull is built are copies of like elements' compounds, so a missing competing phase is likelier than usual.", "The gap in r²SCAN is typically 20 to 30% too narrow, by our tests."], "structure": {"cell": {"a": 6.318, "c": 7.324}, "sites": [["Ra", "1a", 0, 0, 0], ["Ra", "2d", "1/3", "2/3", 0.3727], ["Sr", "1b", 0, 0, 0.5], ["Sn", "2d", "1/3", "2/3", 0.8498], ["O", "6i", 0.177, 0.823, 0.7003]], "relaxed_in": "r²SCAN", "starting_structure": "a guess, made by putting other elements into another crystal's structure, with its cell estimated from like compounds, by learned potentials and a fit to DFT's volumes"}, "values": {"r²SCAN_gap_without_the_coupling_eV": 2.24, "r²SCAN_gap_with_the_coupling_eV": 2.24, "valence_top_at": "Γ", "conduction_bottom_at": "K", "valence_spin_splitting_meV": 0, "valence_spin_splitting_coefficient_α_eV_Å": 0, "conduction_spin_splitting_meV": 0, "conduction_spin_splitting_coefficient_α_eV_Å": 0}, "ground_state": {"method": "r²SCAN", "program": "dft", "energy_above_hull_meV_per_atom": 0, "magnetic_order": "none"}, "notes_on_the_results": {"notes": ["Without the coupling, neither edge is a threefold level that lies clear of the other bands, so no split-off energy is given."]}, "run_times": {"this_property": ["r²SCAN+SOC single point with band energies (12 atoms, 4×4×4 k-mesh, with a search for the band edges over many further k-points): 2.1 min on 16 vCPUs (AMD EPYC)."]}}